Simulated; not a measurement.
{"formula": "NaAlSbH", "space_group": "R-3m", "property": "refractive index and optical absorption", "method": {"name": "r²SCAN by independent particles, moved to HSE06's gap, without excitons, local fields, phonons or spin–orbit coupling", "program": "dft", "known_error": "In our tests on 54 crystals with direct gaps over 1.2 eV, it missed the refractive index measured below the gap by 3% on average, while Abbe numbers were about a quarter too high, and absorption near the edge was often only half the measured."}, "notes": ["If p, d or f levels of Sb form a band edge, spin–orbit coupling mixes them, which can brighten a weak or forbidden transition, though not one that parity forbids, and can shrink the spread between polarisations.", "The onsets share the error of HSE06's gap. In our tests on 150 semiconductors to which it gave 1 to 4 eV, HSE06 missed the measured gap by 0.3 eV on average, and was up to about 1 eV too narrow in ionic ones.", "Coordinates of k are in the reciprocal axes of the conventional cell.", "The remaining notes are on the crystal's structure and ground state.", "The gap in r²SCAN is typically 20 to 30% too narrow, by our tests.", "With spin–orbit coupling a gap in r²SCAN is usually too narrow, so it needn't be nearer the real one than the gap without."], "caution": "Some of these results are doubtful; see the notes after them.", "structure": {"cell": {"a": 4.305, "c": 33.225}, "sites": [["Na", "3a", 0, 0, 0], ["Na", "3b", 0, 0, 0.5], ["Al", "6c", 0, 0, 0.2377], ["Sb", "6c", 0, 0, 0.4], ["H", "6c", 0, 0, 0.188]], "relaxed_in": "r²SCAN", "starting_structure": "a calculated one from the Alexandria database"}, "values": {"refractive_index_at_long_wavelengths": 2.63, "electronic_permittivity": 6.92, "refractive_index_at_589_nm": 2.95, "refractive_index_at_589_nm_by_polarisation": {"across c": 3.16, "along c": 2.49}, "birefringence_at_long_wavelengths": 0.461, "birefringence_at_589_nm": 0.671, "abbe_number": null, "onset_of_direct_absorption_at_1_per_μm_eV": 2.78, "onset_above_band_gap_eV": 0.63, "onset_of_direct_absorption_at_10_per_μm_eV": 3.15, "direct_absorption_at_589_nm_per_μm": 0, "efficiency_of_an_ideal_solar_cell_0.5_μm_thick_by_direct_absorption_percent": 5.6}, "ground_state": {"method": "r²SCAN", "program": "dft", "energy_above_hull_meV_per_atom": 0, "magnetic_order": "none"}, "notes_on_the_results": {"notes": ["Every transition is moved up by 0.22 eV, which makes the least direct gap 2.73 eV, as in HSE06. The band gap in HSE06 is 2.15 eV, and without phonons nothing is absorbed between the two.", "The transition across r²SCAN's least direct gap, at the zone-boundary point k = (0, 0, 1.5), is forbidden or nearly so: its Kane energy 2|p|²/m is under 0.01 eV. The first transition at that point whose mean Kane energy is 1 eV or more lies 0.07 eV higher.", "Some polarisation reaches 1 per μm at 2.77 eV, and at 3.13 eV all of them do, a spread of 0.36 eV. By axis, it is first reached at 2.77 eV across c and 3.13 eV along c.", "Up to 10 eV, the mean ε₂, smoothed by 0.1 eV, has a peak of 20 at 3.8 eV.", "The mean index rises by 0.3362 from 656 to 486 nm, for an Abbe number of 5.8, which doesn't count, since the crystal absorbs at or near those wavelengths.", "Sunlight (AM1.5G) offers 11.6 mA/cm² above the band gap of 2.15 eV, of which a film 500 nm thick on a mirror, with no reflection at its front, absorbs 3.3 by direct transitions. With only the radiative loss of a perfect absorber with that gap, a film's efficiency would be 5.6%. With so indirect a gap a real film also absorbs with a phonon's help, as silicon does, and could be far more efficient.", "Spin–orbit coupling, which is left out, narrows the least direct gap by 0.20 eV, and may move the onsets by as much."]}, "run_times": {"this_property": ["HSE06 single point with band energies (8 atoms, 64 k-points, bands at 6 k-points): 20 s on 16 vCPUs (Intel Xeon).", "r²SCAN single point with independent-particle optics (8 atoms, 100 k-points, 62 bands, k·p interpolation between the k-points): 25 s on 4 vCPUs (Intel Xeon).", "r²SCAN single point with independent-particle optics (8 atoms, 100 k-points, 1 k-point for the optics, 16 empty bands): 7 s on 4 vCPUs (Intel Xeon).", "Together these used 7.5 vCPU-minutes."]}}